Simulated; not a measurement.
{"formula": "TaSe3", "space_group": "P2_1/m", "property": "electric field gradients and quadrupole couplings", "method": {"name": "r²SCAN+rVV10", "program": "dft", "known_error": "In our tests on 74 crystals, 83 quadrupole couplings of various elements lay typically 10% from the measured ones, and within 25% four times in five, though small ones can be far off."}, "notes": ["The gradients are for atoms at rest. Vzz is the tensor's principal value of largest size. A coupling is the size of eQVzz/h, for the isotope's tabulated quadrupole moment Q (Stone, IAEA, INDC(NDS)-0833, 2021). A site's number counts its element's sites in the structure's order.", "Spin–orbit coupling is left out, which can move the gradients at and beside Ta. In our tests it moved some heavy elements' by next to nothing, and Bi's in Bi₂Se₃ by over half."], "caution": "Some of these results are doubtful; see the notes after them.", "values": {"sites": {"Ta1": {"Vzz_1e21_V_per_m2": -3.68, "asymmetry": 0.98, "isotope": "181Ta", "quadrupole_coupling_size_MHz": 282, "highest_NQR_line_MHz": 54.1}, "Ta2": {"Vzz_1e21_V_per_m2": 4.39, "asymmetry": 0.89, "Vzz_axis": "at 89° to its shortest bond (to Se)", "isotope": "181Ta", "quadrupole_coupling_size_MHz": 336, "highest_NQR_line_MHz": 66.0}, "Se1": {"Vzz_1e21_V_per_m2": 6.0, "asymmetry": 0.48}, "Se2": {"Vzz_1e21_V_per_m2": 9.2, "asymmetry": 0.68}, "Se3": {"Vzz_1e21_V_per_m2": 17.9, "asymmetry": 0.25}, "Se4": {"Vzz_1e21_V_per_m2": 42.8, "asymmetry": 0.08}, "Se5": {"Vzz_1e21_V_per_m2": -11.9, "asymmetry": 0.58}, "Se6": {"Vzz_1e21_V_per_m2": 11.1, "asymmetry": 0.19}}}, "structure": {"cell": {"a": 9.892, "b": 3.511, "c": 10.499, "beta": 106.55}, "sites": [["Ta", "2e", 0.048, 0.25, 0.3288], ["Ta", "2e", 0.3747, 0.25, 0.8072], ["Se", "2e", 0.119, 0.25, 0.601], ["Se", "2e", 0.4253, 0.25, 0.0852], ["Se", "2e", 0.5794, 0.25, 0.3633], ["Se", "2e", 0.7424, 0.25, 0.6133], ["Se", "2e", 0.798, 0.25, 0.1319], ["Se", "2e", 0.9217, 0.25, 0.8448]], "relaxed_in": "r²SCAN+rVV10", "starting_structure": "a calculated one from the Materials Project"}, "ground_state": {"method": "r²SCAN+rVV10", "program": "dft", "energy_above_hull_meV_per_atom": 0, "magnetic_order": "none"}, "notes_on_the_results": {"notes": ["By Löwdin's projections, Ta1's d orbitals hold 3.79 electrons, and dxy + dx²−y² − (dxz + dyz)/2 − dz² is −0.11, with z along the axis of Vzz; Ta2's d orbitals hold 3.75 electrons, and dxy + dx²−y² − (dxz + dyz)/2 − dz² is +0.04, with z along the axis of Vzz. These counts move charge from anions to cations, so they compare only between sites with like neighbours, and to about 0.03 electron. A positive imbalance makes Vzz more positive, but uneven p orbitals, which aren't counted, often outweigh it.", "At Se1, Se2, Se3, Se4, Se5 and Se6, a coarser mesh of k-points may change the gradient by up to a quarter, or by 0.04 × 10²¹ V/m² where it is small.", "Where the asymmetry is near 1, Vzz's sign and axis say little.", "The remaining notes are on the crystal's structure and ground state.", "The ground state's bands, in r²SCAN+rVV10, touch or overlap only slightly, and that functional can close a real gap."]}, "run_times": {"this_property": ["r²SCAN+rVV10 single point with electric field gradients, 2 runs (16 atoms): 32 s (264 k-points) and 48 s (528 k-points) on 16 vCPUs (Intel Xeon).", "r²SCAN+rVV10 single point (16 atoms, 264 k-points): 20 s on 16 vCPUs (AMD EPYC).", "Together these used 27 vCPU-minutes."]}}